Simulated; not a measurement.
{"fragment": "CH3", "formula": "CH3", "covered_by": "Al*, 21 in the cell, or 15.3 a nm²", "face": "γ-TiAl(110)", "about": "Part of a network of reactions for the thermal atomic layer deposition of TiAl on itself. The slab was cut from the crystal at rev-vdW-DF2's lattice (a = 2.808, c = 4.064 Å), and is 8.4 Å thick, with its lowest 57% of atoms held and Al outermost. Its indices are those of the usual four-atom cell, whose a is √2 times that one. In rev-vdW-DF2 it had the lowest surface energy, by only 1 to 3%, of 8 endings of 5 low-index faces that aren't polar, each in its smallest cell, at chemical potentials midway between those of the film's equilibria with its two neighbouring solids. In rev-vdW-DF2's tests of this slab with Cl, CO and an adatom, a finer k-mesh than the energies' moved an energy of adsorption by up to 0.02 eV (1.3%), a wider cell (where the site was the same) by 0.02 eV (1.4%), and more held layers by 0.09 eV (6.0%), where the percentages are of those energies' mean size. The film is taken to be this form of the crystal, though it may grow in another, or be amorphous. The clean slab has no moment in rev-vdW-DF2, but r²SCAN+rVV10 has a magnetic state that is 5 meV an atom lower, which isn't used.", "method": "Plane-wave PAW DFT in our DFT code. rev-vdW-DF2 made the structures and vibrations, from starts that learned potentials proposed, and r²SCAN+rVV10, optB88-vdW and RPBE are single points on those structures. optB88-vdW is close kin to rev-vdW-DF2, so their agreement shows little. RPBE has no dispersion, so it binds large fragments too weakly, to the slab and to each other. A star marks what is adsorbed. Energies are electronic, with no zero-point energy unless they say so. PET-MAD ran with D3 dispersion. The slab is Al48Ti36, with its lowest 48 atoms held, in a cell of 1.37 nm² by 27.5 Å, with a dipole correction. Its k-mesh is 2×2 shifted for structures and 3×3 for energies, which are extrapolated from a Gaussian smearing of 0.2 eV. Each energy had a search for lower electronic states. rev-vdW-DF2's also tested for a magnet, and the other methods have spin only where it found one. In a bond or a structure the slab's atoms are marked (s) and the layer's (l), and z is from the slab's highest atom under the layer alone. Atoms count as bonded within 1.22 times the sum of their covalent radii plus 0.1 Å, and hollows of different stacking aren't told apart. Wavenumbers are with the slab held still, so by the reduced mass the stretch of a bond to one of its atoms is too low, by up to about half where that atom is much the lighter. The layer is held still too, so the stretch of a heavy atom's bond to one of its light atoms can be several times too low. The layer serves as the surface. Its atoms stay near their places in the lowest arrangement found in which all touch the slab, and none of the slab's moves by over about 1.8 Å. Each energy is taken against that layer alone. Whatever the equation names is added to the whole layer. Whether such a layer would form, or last at a process's temperature, isn't tested here.", "the_layer_alone_in_rev-vdW-DF2": {"copies_by_their_bonds": {"Al to 4 Al and 1 Ti": 12, "Al to 1 Al": 9}, "contacts_of_bonding_length_between_copies": {"Al–Al": 56}}, "known_errors": ["Against 9 binding energies of H, O and small molecules on Ru, Rh and Ir, derived from measurements, the mean absolute error was 0.33 eV (29% of the mean size) in rev-vdW-DF2, 0.49 (43%) in r²SCAN+rVV10, 0.33 (29%) in optB88-vdW and 0.29 (25%) in RPBE. In rev-vdW-DF2, all of them were too strong. RPBE's error is mostly that of NH₃ and two alkanes, which it binds too weakly or not at all. In rev-vdW-DF2, 7 differences between them of over 0.2 eV (0.61 on average) were 25% off, and 100% had the right sign. So rev-vdW-DF2 missed our pass mark (0.2 eV and 25%, with differences under 50% off and 85% right in sign). Trends between faces are barely tested. No measured case had a halogen, a precursor or a large ligand, or was on Mo or a compound.", "That check is of clean faces. Among spectators only two values were checked, water's binding among O on Ru and CO's barrier to burning among O on Rh (with 0.44 of a layer, against the measured 0.5), and the mean absolute error was 0.18 eV (20% of the mean size) in rev-vdW-DF2, 0.33 (37%) in r²SCAN+rVV10, 0.18 (21%) in optB88-vdW and 0.27 (30%) in RPBE. These are too few for a pass.", "A lower arrangement may exist. A fragment that is no step's reactant has seldom had such a start.", "Of 161 random states and tops on covered faces, a search twice as long from another seed found one lower by over 0.1 eV for 29 (18%), by 1.12 eV at most, and only a higher one for 25. It found one for 1 of the 2 that had none.", "In 14 random cases with no spin in the narrower cells, VASP's r²SCAN+rVV10 gave the saddles' heights over their two ends within 0.008 eV of this program's on average (1.0% of their mean size), and 0.04 eV at worst."], "search": "The learned potential PET-MAD relaxed 32 starts, and then 16 changes to the lowest. Another learned potential relaxed the lowest again, with more starts. DFT relaxed 2 of the proposed structures.", "reaction": "CH3(g) → CH3*", "its_energy_eV": {"covered": {"rev-vdW-DF2": -2.65, "r²SCAN+rVV10": -2.62, "optB88-vdW": -2.65, "RPBE": -2.33, "range": "0.32 eV, 12% of their mean size (0.03 eV without RPBE)", "signs": "agree"}, "clean": {"rev-vdW-DF2": -1.87, "r²SCAN+rVV10": -1.69, "optB88-vdW": -1.89, "RPBE": -1.57}}, "rise_from_the_clean_face_eV": {"rev-vdW-DF2": -0.78, "r²SCAN+rVV10": -0.93, "optB88-vdW": -0.77, "RPBE": -0.76, "range": "0.17 eV, 21% of their mean size (0.16 eV without RPBE)", "signs": "agree"}, "in_rev-vdW-DF2": {"bonded": "C to 1 Al", "bonded_on_the_clean_face": "C to 1 Al", "bonds_to_the_slab_Å": {"C1–Al(l)": [1.98]}, "own_bonds_Å": {"C1–H2": 1.1, "C1–H3": 1.1, "C1–H4": 1.1}, "bader_charge_e": -0.71, "bader_charges_e": {"C1": -0.71, "H2": 0.0, "H3": 0.0, "H4": 0.0}, "work_function_eV": {"the_layer_alone": 4.4, "with_it": 4.41}, "structure_Å": "C1 0.00 0.00 4.58; H2 -0.88 0.26 5.18; H3 -0.02 -1.08 4.39; H4 0.90 0.24 5.17; Al(l) 0.00 1.03 2.89"}, "run_times": ["a search for a fragment's layers with the learned potential PET-MAD (114 atoms): 3,559 s on 16 vCPUs (AMD EPYC).", "anneals by molecular dynamics, and relaxations with a learned potential, and not DFT (105 atoms): 98 s on one shared H100.", "relaxations with a learned potential, and not DFT, 2 runs (105 to 109 atoms): 1 to 13 s each on one shared H100.", "rev-vdW-DF2 relaxation of a slab in our DFT code, 6 runs (105 to 109 atoms): 56 to 222 s each on 16 vCPUs (AMD EPYC).", "rev-vdW-DF2 single point on a slab in our DFT code, with a search for lower electronic states, 4 runs (105 to 109 atoms): 67 to 970 s each on 16 vCPUs (AMD EPYC, Intel Xeon).", "a search for a fragment's poses with the learned potential PET-MAD (109 atoms): 185 s on 16 vCPUs (AMD EPYC).", "r²SCAN+rVV10 single point on a slab in our DFT code, with a search for lower electronic states, 2 runs (105 to 109 atoms): 162 to 177 s each on 16 vCPUs (AMD EPYC).", "optB88-vdW single point on a slab in our DFT code, with a search for lower electronic states, 2 runs (105 to 109 atoms): 51 to 124 s each on 16 vCPUs (AMD EPYC, Intel Xeon).", "RPBE single point on a slab in our DFT code, with a search for lower electronic states, 2 runs (105 to 109 atoms): 33 to 66 s each on 16 vCPUs (AMD EPYC, Intel Xeon).", "rev-vdW-DF2 force constants of an adsorbate by finite differences in our DFT code (109 atoms): 548 s on 16 vCPUs (AMD EPYC)."]}